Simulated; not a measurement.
{"formula": "KCu3S2", "space_group": "C2/m", "property": "relaxed structure and ground state", "method": {"name": "PBE", "program": "dft", "in_general": "The crystal is relaxed with density functional theory in a plane-wave PAW code, using PBE, a GGA functional, with spin. DFT starts from a learned potential's guess (PET-MAD or PET-OMat) where that lies near the starting structure, and from the starting structure too where the guess goes far. A few collinear magnetic orders are tried wherever a moment survives, and the relaxation keeps the starting symmetry unless such an order lowers it. All this is at 0 K, for perfectly ordered crystals, without zero-point energy, spin–orbit coupling, a Hubbard U or long-range dispersion forces."}, "structure": {"cell": {"a": 14.64, "b": 3.913, "c": 8.374, "beta": 113.42}, "sites": [["K", "4i", 0.1342, 0, 0.0436], ["Cu", "4i", 0.0659, 0, 0.411], ["Cu", "4i", 0.3099, 0, 0.5847], ["Cu", "4i", 0.4057, 0, 0.361], ["S", "4i", 0.1925, 0, 0.6915], ["S", "4i", 0.4777, 0, 0.7582]], "relaxed_in": "PBE", "starting_structure": "a measured one from the Crystallography Open Database", "before_relaxation": {"space_group": "C2/m", "cell": {"a": 14.773, "b": 3.946, "c": 8.182, "beta": 113.5}, "sites": [["K", "4i", 0.1346, 0, 0.0433], ["Cu", "4i", 0.0606, 0, 0.4021], ["Cu", "4i", 0.3116, 0, 0.5735], ["Cu", "4i", 0.4036, 0, 0.3564], ["S", "4i", 0.1953, 0, 0.6847], ["S", "4i", 0.4796, 0, 0.7605]]}}, "values": {"volume_Å3_per_atom": 18.34, "density_g_per_cm3": 4.43, "formation_energy_eV_per_atom": -0.469, "band_gap_eV": 0.42, "least_direct_gap_eV": 0.51, "magnetic_order": "none"}, "measured": ["Measured at an unlisted temperature: a = 14.773 Å, b = 3.946 Å, c = 8.182 Å and β = 113.50° (Zeitschrift für Naturforschung B 32, 11, 1977; COD 7221193). The relaxed volume is 0.6% larger. In the measured cell, the relaxed fractional coordinates put every atom within 0.11 Å of its measured place."], "notes_on_the_results": {"notes": ["Relaxed KCu₃S₂: space group C2/m, 12 atoms in the primitive cell, 18.34 Å³ per atom, 4.43 g/cm³", "Neighbours: K has 7 S (2 at 3.23, 2 at 3.27 and 3 at 3.38 Å). Cu1 has 3 S (1 at 2.34 and 2 at 2.35 Å) and 7 Cu at 2.65 to 2.95 Å. Cu2 has 2 S at 2.23 and 2.30 Å (123° apart) and 5 Cu (2 at 2.63, 2 at 2.66 and 1 at 2.75 Å) [2 more S at 3.02 Å]. Cu3 has 3 S (1 at 2.29 and 2 at 2.36 Å) and 6 Cu at 2.65 to 2.95 Å [1 more S at 3.06 Å]. S1 has 4 Cu (1 at 2.23, 1 at 2.34 and 2 at 2.36 Å) and 3 K (2 at 3.27 and 1 at 3.38 Å). S2 has 4 Cu (1 at 2.29, 1 at 2.30 and 2 at 2.35 Å) and 4 K (2 at 3.23 and 2 at 3.38 Å) [SCu₄K₄ square antiprism]. The shortest K–Cu distance is 3.49 Å and K–K 3.70 Å.", "Formation energy: −0.469 eV per atom, from bcc K (space group Im-3m), fcc Cu (space group Fm-3m) and orthorhombic S₈ (space group Fddd).", "Magnetism: no moments survive from a start with parallel spins.", "Band gap (PBE): 0.42 eV, indirect, from the zone-boundary point k = (1, 0, −0.5) to Γ. The least direct gap is 0.51 eV, at Γ. Here k is in the reciprocal axes of the conventional cell."]}, "run_times": {"this_calculation": ["PBE single point, 3 runs (12 atoms): from 10 s (48 k-points, spin-polarised) to 18 s (192 k-points) on 4 vCPUs, summing to 44 s.", "PBE relaxation (12 atoms, 96 k-points, 6 steps): 13 s on 16 vCPUs (Intel Xeon).", "PBE single point with band energies (12 atoms, 108 k-points, bands at 179 k-points): 10 s on 16 vCPUs (AMD EPYC).", "PBE single point with band energies (12 atoms, 108 k-points, bands at 21 k-points): 15 s on 4 vCPUs (Intel Xeon).", "Together these used 10 vCPU-minutes."]}}